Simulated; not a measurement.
{"formula": "K2HfCl2F4", "space_group": "C2/m", "property": "relaxed structure and formation energy", "method": {"name": "r²SCAN", "program": "dft", "known_error": "On oxides and halides in our tests, it missed measured formation enthalpies by 0.07 eV per atom and volumes by 1% on average. Its competing phases and elements may have used any of our builds. Put on one zero, their energies agreed within 0.13 meV per atom in nine of ten, but about one magnetic run in fifty ended in another state."}, "notes": ["A learned potential took the relaxation's first steps, and DFT finished it. No distortion of lower symmetry was looked for, except any that an order of spins or orbitals brings, so the crystal may be unstable against one.", "The values with spin–orbit coupling rest on a further run, with no atom moved. All the others leave it out.", "The hull is built from a list of measured and predicted phases of these elements, in the same method. Most of those were relaxed by a learned potential and then loosely by DFT, which in a few left the potential's cell as it was.", "In our tests the cohesive energies of 22 transition metals missed by 0.4 eV per atom on average, and a compound carries its elements' errors in proportion.", "The formation energy is relative to bcc K, hcp Hf, Cl₂ molecules and F₂ molecules.", "Our list of phases has no other structure of this formula, so none was compared.", "The gap of a halide in r²SCAN is typically 25 to 35% too narrow, by our tests."], "structure": {"cell": {"a": 12.017, "b": 6.043, "c": 5.079, "beta": 94.13}, "sites": [["K", "4i", 0.3648, 0, 0.3545], ["Hf", "2a", 0, 0, 0], ["Cl", "4i", 0.1891, 0, 0.8236], ["F", "8j", 0.0488, 0.2395, 0.2503]], "relaxed_in": "r²SCAN", "before_relaxation": {"source": "a calculated one from the Alexandria database", "space_group": "C2/m", "cell": {"a": 12.288, "b": 6.097, "c": 5.219, "beta": 94.58}, "sites": [["K", "4i", 0.363, 0, 0.3633], ["Hf", "2a", 0, 0, 0], ["Cl", "4i", 0.1871, 0, 0.8367], ["F", "8j", 0.0467, 0.2372, 0.248]]}}, "values": {"formation_energy_eV_per_atom": -3.215, "energy_above_hull_meV_per_atom": 44, "cohesive_energy_eV_per_atom": 4.79, "band_gap_eV": 6.29, "gap_is_direct": false, "least_direct_gap_eV": 6.3, "density_g_per_cm3": 3.64, "volume_Å3_per_atom": 20.44, "magnetic_order": "none", "formation_energy_with_spin_orbit_eV_per_atom": -3.213, "band_gap_with_spin_orbit_eV": 6.21, "least_direct_gap_with_spin_orbit_eV": 6.21, "dimensions_of_bonding": 3, "is_polar": false, "nearest_neighbours_Å": {"Hf–F": 1.99, "Hf–Cl": 2.5, "K–F": 2.7}, "neighbours": {"K": "4 F (2 at 2.70 and 2 at 2.80 Å) and 4 Cl (2 at 3.21 and 2 at 3.30 Å)", "Hf": "4 F at 1.99 Å and 2 Cl at 2.50 Å [HfF₄Cl₂ octahedron, angles 86 to 94°]", "Cl": "1 Hf at 2.50 Å and 4 K (2 at 3.21 and 2 at 3.30 Å)", "F": "1 Hf at 1.99 Å and 2 K at 2.70 and 2.80 Å"}, "shortest_distances_of_other_pairs_Å": {"K–K": 3.47, "K–Hf": 3.93}, "lowest_mixture_of_other_formulas": [{"formula": "HfF4", "space_group": "P4_2/m", "share_of_atoms": 0.556, "formation_energy_eV_per_atom": -4.076, "structure_is_by_analogy": true}, {"formula": "KCl", "space_group": "Fm-3m", "share_of_atoms": 0.444, "formation_energy_eV_per_atom": -2.238, "structure_is_from": "the Materials Project"}], "energy_above_that_mixture_meV_per_atom": 44}, "notes_on_the_results": {"notes": ["The HfF₄ in the mixture lies 6 meV per atom below a measured form, which is in space group C2/c (COD 1539700).", "No moments survive from a start with parallel spins.", "The band gap is indirect, from the zone-boundary point k = (1, 0, 0) to Γ. The least direct gap lies at Γ. Here k is in the reciprocal axes of the conventional cell."]}, "run_times": {"relaxation_and_ground_state": ["The learned potential PET-MAD, first guess at the structure, which DFT may not use (9 atoms): 10 s on 4 vCPUs (AMD EPYC).", "r²SCAN single point, 3 runs (9 atoms): from 7 s (32 k-points) to 19 s (192 k-points) on 4 vCPUs (Intel Xeon), summing to 42 s.", "r²SCAN relaxation (9 atoms, 48 k-points, 5 steps): 16 s on 4 vCPUs (Intel Xeon).", "r²SCAN single point with band energies, 2 runs (9 atoms, 48 k-points): 11 s (bands at 21 k-points) and 20 s (bands at 103 k-points) on 4 vCPUs (Intel Xeon).", "r²SCAN+SOC single point with band energies (9 atoms, 32 k-points, bands at 13 k-points): 14 s on 16 vCPUs (Intel Xeon).", "Together these used 10 vCPU-minutes."]}}